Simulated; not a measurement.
{"formula": "Y2Rh5Zn2Sn", "space_group": "P4/mbm", "property": "optical response and colour of a metal", "method": {"name": "r²SCAN", "program": "dft", "known_error": "In our tests on 21 metals, its reflectance near 633 nm missed the measured one by 4 percentage points in the median, but by 19 to 28 in copper, TiN and AuAl₂, and in an earlier test by 38 in VN."}, "notes": ["The spectrum is that of independent particles, without local fields or spin–orbit coupling. The free electrons' damping isn't calculated, but taken as 0.1 eV. The transitions between bands are smeared by 0.1 eV, and their lifetimes, which would smooth peaks and dips, are left out.", "A reflectance is a flat surface's at normal incidence, and the colour is that of its mirror reflection in daylight. They and ε are means over polarisations. The film is free-standing and has that mean ε, and the sunlight is AM1.5G. The sphere is far smaller than the wavelength, and a value for a range is a mean over photon energy.", "The lowest plasmon is taken as the first energy at which ε₁ rises through zero with an ε₂ under 2, or under 5 if that zero is sharp. The strongest peak of energy loss can lie far higher. Over 8 eV ε₁ often grazes zero, so the plasmon can be many eV wide, and another zero could have counted. Its energy hasn't been tested against measurement."], "structure": {"cell": {"a": 9.634, "c": 3.621}, "sites": [["Y", "4g", 0.174, 0.674, 0], ["Rh", "2c", 0, 0.5, 0.5], ["Rh", "8j", 0.0682, 0.2059, 0.5], ["Zn", "4g", 0.3765, 0.8765, 0], ["Sn", "2a", 0, 0, 0]], "relaxed_in": "r²SCAN", "starting_structure": "a calculated one from the Alexandria database"}, "values": {"unscreened_plasma_energy_of_free_electrons_eV": 4.05, "least_unscreened_plasma_energy_over_polarisations_eV": 3.11, "polarisation_of_plasmon_and_onset": "along c", "lowest_plasmon_eV": 11.8, "interband_onset_eV": null, "reflectance_percent": {"450 nm": 47, "550 nm": 53, "633 nm": 58, "650 nm": 58}, "permittivity_at_633_nm": {"ε1": -3.6, "ε2": 17}, "interband_ε2": {"0.5 eV": 49, "0.75 eV": 26, "1 eV": 23, "1.25 eV": 34, "1.5 eV": 28, "2 eV": 17, "3 eV": 11, "5 eV": 9.6}, "plasmonic_quality_−ε1/ε2_at_633_nm": 0.2, "colour_CIELAB": {"L*": 78, "a*": 1, "b*": 7, "C*": 7}, "sunlight_absorbed_by_an_opaque_piece_percent": 42, "daylight_through_a_10_nm_film_percent": 29, "width_of_hyperbolic_range_eV": 0.0, "absorption_of_a_small_sphere_in_water_um2_per_um3": {"400 to 700 nm": 18, "700 to 1350 nm": 4.9}, "mean_interband_ε2_from_800_to_2500_nm": 30}, "ground_state": {"method": "r²SCAN", "program": "dft", "energy_above_hull_meV_per_atom": 0, "magnetic_order": "none"}, "notes_on_the_results": {"notes": ["The free electrons' plasma energy is 4.05 eV (3.1 across c and 5.5 along c). The plasmon is given for light polarised along c, where the crystal conducts best. That polarisation's ε₁ first rises through zero at 3.32 eV, but with an ε₂ of 9.1 that is too damped to count as a plasmon. The lowest zero that is sharp, or has little loss, is the plasmon at 11.80 eV.", "Up to 8 eV, the mean ε₂ of the transitions between bands has a local peak of 34 at 1.3 eV. For light polarised along c, the ε₂ of the transitions between bands is already over 1 at 0.3 eV, the lowest energy that is looked at, so no onset is given. A clear window, in which it stays under 1 just above the plasmon, is looked for only where the plasmon lies under 5 eV.", "At 633 nm, by axis, ε is 1.3 + 19i across c and −13 + 15i along c. Depending on the polarisation, it reflects 51% across c and 70% along c, a contrast of 19 points.", "The absorption of a small sphere of it in water has no strong, clear peak between 0.5 and 5 eV, but rises to 56 μm² per μm³ by 5 eV. The sphere's plasmon needs ε₁ near −3.5 and a small ε₂.", "From 1.75 eV to 2.71 eV, ε₁ is negative for one polarisation and positive for another, and that is the widest of several such stretches. But to count as hyperbolic it has to be larger in size than ε₂ in both, and no such range is 0.05 eV wide. Within that stretch it comes nearest at 1.88 eV, where ε is 1.6 + 19i across c and −16 + 17i along c."]}, "run_times": {"this_property": ["r²SCAN single point with independent-particle optics (20 atoms, 192 k-points, 96-point k-mesh for the optics, 320 bands, k·p interpolation between the k-points): 6.8 min on 4 vCPUs (Intel Xeon)."]}}